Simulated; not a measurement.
{"property": "binding energies and charge levels of a defect pair", "host": "4H-SiC", "formula": "SiC", "space_group": "P6_3mc", "defect": "Ti on a site of Si next to an interstitial C", "symbol": "Ti_Si–C_i", "method": "The defects' values and the gaps are calculated by DFT, and not measured. The main ones are the hybrid HSE06's, with r²SCAN's beside them where those were obtained. The program is the DFT code, a plane-wave PAW code, at 420 eV, with one mean-value k-point in each supercell. In every functional the cell is held at r²SCAN's lattice, and the host's sites and the distances between them are r²SCAN's. At each charge r²SCAN relaxed many starts in the small cell (sites, bonds made or broken, spins and random moves), and the best of those in the main cell. HSE06 then relaxed the best few at the charges that might be stable, with further starts where a carrier might settle on one atom. In the main cell the lowest states' energies add r²SCAN's change from that k-point to a 2×2×2 mesh. Charged cells have Kumagai and Oba's correction (Phys. Rev. B 89, 195205), by our own code, with the static permittivity. Band edges are the perfect crystal's in the same functional, a hybrid's from a coarse mesh plus r²SCAN's change to a fine one, and they aren't shifted to the measured gap. As a check of the size, r²SCAN's lowest structures were relaxed again in the large cell. There is no spin–orbit coupling, dispersion term or vibrational energy. Each run's spin is collinear and fixed. Open shells with no net spin were tried only on dangling bonds in a covalent crystal, or where some moments had turned over by themselves. Holes on separate anions were mostly tried only with parallel spins, so their net spin is undecided.", "known_error": "Against 60 measured levels of pairs, most of them in Si and none a deep one in an oxide, this method's HSE06 missed by 0.09 eV on average and by at most 0.42, so close levels or spins may be in the wrong order, and 14 of the 60 came out metastable or at or beyond a band's edge. Against 18 measured binding energies HSE06 missed by 0.21 eV on average and by at most 0.74, nearly always binding too strongly. Other functionals' values weren't checked against measurements. Levels in wide-gap oxides and nitrides are probably less sure, since they move with the share of exact exchange. The large cell moved about 95% of r²SCAN's levels and bindings by 0.09 eV or less, though it tends to move a layered host's further. Searching 61 defects again, with three times the random moves, found a lower state in HSE06 for 5 of them, by 0.2 to 0.5 eV, and at 7 of 183 stable charges.", "definitions": "The two parts are nearest neighbours of their kinds of site, and an interstitial lies beside its partner or on an atom beside it. A binding energy is the separate parts' energy less the pair's, so it's positive where they attract. At a fixed charge the parts share it in the cheapest way that their counted states allow, which may leave a hole (h⁺) or an electron (e⁻) to the crystal. At a given Fermi level each has its own stable charge, and electrons come and go at that level. A neutral defect is the lowest of its neutral state and its charged ones with their carriers given to the crystal, at the band's edge or self-trapped. Each charge has the lowest sites, shape and spin that were found for it, so a level may join states on unlike sites. Levels are thermodynamic. Stable charges, structures and unlabelled values are HSE06's. A level at or just beyond an edge is of a localised state, and may lie inside the real gap, above all where HSE06's is too narrow. Another functional's values are for the same charges, from its own valence band, and may lie outside its own gap. They're left out where no such state was obtained in it, or its lowest isn't counted. A state isn't counted if a carrier has over 30% of its weight spread on the far half of the atoms, so shallow, hydrogen-like levels are missing, and such a donor or acceptor shows as charged across the gap. Nor is one in which the host breaks down at an extreme charge, by joining its anions with more holes than the parts bring or by further atoms leaving their sites, though most that have a milder charge's shape do count, as do most pairs with v_O at +2. Such states weren't searched in full. A state's energy is its cell's less the perfect cell's, with its electrons exchanged at the valence band's top and no reservoir for its atoms. Its nearest atoms are in Å from its middle. An atom's moment is the spin in its share of the cell, which can be a neighbour's dangling bond's. A small v is a vacancy.", "notes_with_values_in_HSE06_unless_they_name_another_method": ["Some of these results are doubtful; see the notes after them."], "band_gap_eV": {"HSE06": 3.14, "r2SCAN": 2.6}, "binding_energies": {"at_fixed_charge": [{"reaction": "Ti_Si(0) + C_i(+2) → Ti_Si–C_i(+2)", "binding_eV": {"HSE06": 0.92, "r2SCAN": 0.89, "r2SCAN_in_the_large_cell": 0.91}}, {"reaction": "Ti_Si(0) + C_i(0) → Ti_Si–C_i(0)", "binding_eV": {"HSE06": 1.46, "r2SCAN": 1.33, "r2SCAN_in_the_large_cell": 1.29}}, {"reaction": "Ti_Si(0) + C_i(-1) → Ti_Si–C_i(-1)", "binding_eV": {"HSE06": 1.74, "r2SCAN": 1.67, "r2SCAN_in_the_large_cell": 1.69}}, {"reaction": "Ti_Si(0) + C_i(-2) → Ti_Si–C_i(-2)", "binding_eV": {"HSE06": 1.86, "r2SCAN": 1.75, "r2SCAN_in_the_large_cell": 1.68}}], "by_fermi_level_in_HSE06": [{"fermi_level": "the valence band's top", "reaction": "Ti_Si(0) + C_i(+2) → Ti_Si–C_i(+2)", "binding_eV": {"HSE06": 0.92}}, {"fermi_level": "mid-gap", "reaction": "Ti_Si(0) + C_i(0) → Ti_Si–C_i(0)", "binding_eV": {"HSE06": 1.46}}, {"fermi_level": "the conduction band's bottom", "reaction": "Ti_Si(-1) + C_i(-2) → Ti_Si–C_i(-2) + e⁻", "binding_eV": {"HSE06": 1.74}}], "between_neutral_defects_in_HSE06": {"binding_eV": {"HSE06": 1.46}, "with_their_carriers_in_the_crystal": []}}, "stable_charges_in_HSE06": [2, 0, -1, -2], "charge_transition_levels": [{"transition": "(+2/0)", "above_valence_band_eV": {"HSE06": 1.01, "r2SCAN": 0.68, "r2SCAN_in_the_large_cell": 0.68}, "below_conduction_band_in_HSE06_eV": 2.13}, {"transition": "(0/-1)", "above_valence_band_eV": {"HSE06": 2.26, "r2SCAN": 1.83, "r2SCAN_in_the_large_cell": 1.83}, "below_conduction_band_in_HSE06_eV": 0.88}, {"transition": "(-1/-2)", "above_valence_band_eV": {"HSE06": 2.65, "r2SCAN": 2.33, "r2SCAN_in_the_large_cell": 2.29}, "below_conduction_band_in_HSE06_eV": 0.49}], "levels_of_metastable_charges_between": [{"transition": "(+2/+1)", "above_valence_band_eV": {"HSE06": 1.02, "r2SCAN": 0.64, "r2SCAN_in_the_large_cell": 0.64}, "below_conduction_band_in_HSE06_eV": 2.12}, {"transition": "(+1/0)", "above_valence_band_eV": {"HSE06": 1.0, "r2SCAN": 0.71, "r2SCAN_in_the_large_cell": 0.72}, "below_conduction_band_in_HSE06_eV": 2.14}], "parts_alone": {"Ti_Si": {"stable_charges_in_HSE06": [0, -1], "charge_transition_levels": [{"transition": "(0/-1)", "above_valence_band_eV": {"HSE06": 3.02, "r2SCAN": 2.75, "r2SCAN_in_the_large_cell": 2.72}, "below_conduction_band_in_HSE06_eV": 0.12}]}, "C_i": {"stable_charges_in_HSE06": [2, 1, 0, -1, -2], "charge_transition_levels": [{"transition": "(+2/+1)", "above_valence_band_eV": {"HSE06": 0.99, "r2SCAN": 0.63, "r2SCAN_in_the_large_cell": 0.63}, "below_conduction_band_in_HSE06_eV": 2.15}, {"transition": "(+1/0)", "above_valence_band_eV": {"HSE06": 1.56, "r2SCAN": 1.15, "r2SCAN_in_the_large_cell": 1.11}, "below_conduction_band_in_HSE06_eV": 1.58}, {"transition": "(0/-1)", "above_valence_band_eV": {"HSE06": 2.54, "r2SCAN": 2.18, "r2SCAN_in_the_large_cell": 2.23}, "below_conduction_band_in_HSE06_eV": 0.6}, {"transition": "(-1/-2)", "above_valence_band_eV": {"HSE06": 2.78, "r2SCAN": 2.41, "r2SCAN_in_the_large_cell": 2.27}, "below_conduction_band_in_HSE06_eV": 0.36}]}}, "states": [{"method": "HSE06, with r²SCAN's change to the finer mesh in its energy", "charge": 4, "stable_for_fermi_levels_eV": null, "net_spin_μB": 0, "structure": "One Ti lies 0.97 Å from a 4-fold site of Si, with 6 C at 1.92 to 2.79 Å and 2 Si at 2.52 Å. One C lies between the sites, with 2 C at 1.29 to 1.35 Å and 1 Ti at 2.10 Å. Those two atoms are 2.10 Å apart. Of the host's other atoms, these have drawn apart: Si–C from 1.89 to 2.54 Å.", "energy_eV": {"HSE06": -2108.654}, "of_which_Kumagai_Oba_correction_eV": 3.025}, {"method": "HSE06, with r²SCAN's change to the finer mesh in its energy", "charge": 3, "stable_for_fermi_levels_eV": null, "net_spin_μB": 1, "structure": "One Ti lies between the sites, with 5 C at 1.93 to 2.12 Å and 3 Si at 2.49 to 2.61 Å. One C lies between the sites, with 2 C at 1.35 to 1.37 Å and 1 Ti at 1.99 Å. A 4-fold site of Si is empty, 1.02 Å from the Ti and 1.08 Å from the C. Those two atoms are 1.99 Å apart. Its largest moments, in μB, are 0.25 on Ti, 0.23 on C and 0.14 on C.", "energy_eV": {"HSE06": -2109.213}, "of_which_Kumagai_Oba_correction_eV": 1.798}, {"method": "HSE06, with r²SCAN's change to the finer mesh in its energy", "charge": 2, "stable_for_fermi_levels_eV": [0.0, 1.01], "net_spin_μB": 0, "structure": "One Ti lies 0.75 Å from a 4-fold site of Si, with 6 C at 1.97 to 2.81 Å and 3 Si at 2.62 to 2.64 Å. One C lies 0.85 Å from a 4-fold site of C, with 1 C at 1.26 Å, 1 Si at 1.90 Å and 1 Ti at 2.13 Å. Those two atoms are 2.13 Å apart. Of the host's other atoms, these have drawn apart: Si–C from 1.89 to 2.55 Å.", "energy_eV": {"HSE06": -2109.526}, "of_which_Kumagai_Oba_correction_eV": 0.864, "nearest_atoms": ["C 0.25 0.15 1.03", "Ti -0.25 -0.15 -1.03", "C -0.65 -0.38 1.75", "Si 1.52 0.87 2.25", "C 1.43 -1.16 -0.96", "C -0.29 1.82 -0.96", "C -1.96 -1.13 -0.92", "C -0.28 -0.16 -3.28", "Si -0.29 1.74 -2.84", "Si 1.37 -1.12 -2.84", "Si -1.93 -1.11 -2.82"], "next_state_found": {"method": "HSE06, with r²SCAN's change to the finer mesh in its energy", "higher_by_eV": {"HSE06": 0.04}, "net_spin_μB": 0, "structure": "One Ti lies between the sites, with 7 C at 1.86 to 2.53 Å and 2 Si at 2.39 Å. One C lies 0.70 Å from a 4-fold site of Si, with 2 C at 1.41 to 1.50 Å and 1 Ti at 1.86 Å. Those two atoms are 1.86 Å apart."}}, {"method": "HSE06, with r²SCAN's change to the finer mesh in its energy", "charge": 1, "stable_for_fermi_levels_eV": null, "net_spin_μB": 1, "structure": "One Ti lies 0.44 Å from a 4-fold site of Si, with 6 C at 1.98 to 2.59 Å. One C lies 0.84 Å from a 4-fold site of C, with 1 C at 1.29 Å, 1 Si at 1.78 Å and 1 Ti at 2.07 Å. Those two atoms are 2.07 Å apart. Of the host's other atoms, these have drawn apart: Si–C from 1.89 to 2.78 Å. Its largest moments, in μB, are 0.30 on C, 0.28 on Ti and 0.13 on C.", "energy_eV": {"HSE06": -2108.509}, "of_which_Kumagai_Oba_correction_eV": 0.272}, {"method": "HSE06, with r²SCAN's change to the finer mesh in its energy", "charge": 0, "stable_for_fermi_levels_eV": [1.01, 2.26], "net_spin_μB": 0, "structure": "One Ti lies on a 4-fold site of Si, with 6 C at 2.00 to 2.81 Å. One C lies 0.87 Å from a 4-fold site of C, with 1 C at 1.33 Å, 1 Si at 1.74 Å and 1 Ti at 2.00 Å. Those two atoms are 2.00 Å apart. Of the host's other atoms, these have drawn apart: Si–C from 1.89 to 2.84 Å.", "energy_eV": {"HSE06": -2107.506}, "of_which_Kumagai_Oba_correction_eV": 0, "nearest_atoms": ["C 0.35 0.20 0.91", "Ti -0.35 -0.20 -0.91", "C -0.80 -0.46 1.08", "Si 1.54 0.89 1.98", "C 1.36 -1.18 -1.32", "C -0.35 1.77 -1.32", "C -2.09 -1.20 -1.36", "C 1.27 2.59 1.26", "C 2.88 -0.20 1.26", "Si -0.43 -2.10 1.89", "Si -2.03 0.68 1.89"], "next_state_found": {"method": "HSE06", "higher_by_eV": {"HSE06": 0.36}, "net_spin_μB": 0, "structure": "One Ti lies on a 4-fold site of Si, with 5 C at 1.96 to 2.05 Å. One C lies 0.69 Å from a 4-fold site of C, with 1 C at 1.32 Å, 2 Si at 1.78 to 2.13 Å and 1 Ti at 2.00 Å. Those two atoms are 2.00 Å apart. Of the host's other atoms, these have drawn apart: Si–C from 1.88 to 2.84 Å."}}, {"method": "HSE06, with r²SCAN's change to the finer mesh in its energy", "charge": -1, "stable_for_fermi_levels_eV": [2.26, 2.65], "net_spin_μB": 1, "structure": "One Ti lies on a 4-fold site of Si, with 5 C at 1.91 to 2.09 Å. One C lies 0.87 Å from a 4-fold site of C, with 1 C at 1.38 Å, 1 Si at 1.71 Å and 1 Ti at 1.91 Å. Those two atoms are 1.91 Å apart. Of the host's other atoms, these have drawn apart: Si–C from 1.89 to 2.83 Å. Its largest moments, in μB, are 0.49 on C and 0.13 on Ti.", "energy_eV": {"HSE06": -2105.25}, "of_which_Kumagai_Oba_correction_eV": 0.058, "nearest_atoms": ["C 0.34 0.20 0.87", "Ti -0.34 -0.20 -0.87", "C -0.84 -0.49 1.12", "Si 1.52 0.88 1.90", "C 1.35 -1.19 -1.39", "C -0.36 1.77 -1.39", "C -2.09 -1.20 -1.40", "C 1.28 2.60 1.21", "C 2.89 -0.19 1.22", "Si -2.05 0.65 1.83", "Si -0.46 -2.10 1.83"], "next_state_found": {"method": "HSE06, with r²SCAN's change to the finer mesh in its energy", "higher_by_eV": {"HSE06": 0.07}, "net_spin_μB": 1, "structure": "One Ti lies on a 4-fold site of Si, with 5 C at 1.97 to 2.05 Å. One C lies 0.72 Å from a 4-fold site of C, with 1 C at 1.38 Å, 2 Si at 1.75 to 1.93 Å and 1 Ti at 1.98 Å. Those two atoms are 1.98 Å apart. Of the host's other atoms, these have drawn apart: Si–C from 1.88 to 2.84 Å. Its largest moments, in μB, are 0.27 on C and 0.27 on C."}}, {"method": "HSE06, with r²SCAN's change to the finer mesh in its energy", "charge": -2, "stable_for_fermi_levels_eV": [2.65, 3.14], "net_spin_μB": 0, "structure": "One Ti lies on a 4-fold site of Si, with 5 C at 1.95 to 2.07 Å. One C lies 0.78 Å from a 4-fold site of C, with 1 C at 1.46 Å, 2 Si at 1.73 to 1.85 Å and 1 Ti at 1.96 Å. Those two atoms are 1.96 Å apart. Of the host's other atoms, these have drawn apart: Si–C from 1.88 to 2.86 Å.", "energy_eV": {"HSE06": -2102.595}, "of_which_Kumagai_Oba_correction_eV": 0.438, "nearest_atoms": ["C -0.37 -0.82 -0.39", "Ti 0.37 0.82 0.39", "C 1.09 -0.81 -0.39", "Si -1.41 -1.92 0.45", "Si 0.36 -0.97 -2.09", "C 0.37 0.75 2.44", "C -1.34 1.79 -0.26", "C 2.07 1.79 -0.26", "C -2.90 -1.02 -0.20"], "next_state_found": {"method": "HSE06, with r²SCAN's change to the finer mesh in its energy", "higher_by_eV": {"HSE06": 0.15}, "net_spin_μB": 0, "structure": "One Ti lies on a 4-fold site of Si, with 5 C at 1.93 to 2.08 Å. One C lies 0.92 Å from a 4-fold site of C, with 1 C at 1.44 Å, 2 Si at 1.71 to 2.02 Å and 1 Ti at 1.93 Å. Those two atoms are 1.93 Å apart. Of the host's other atoms, these have drawn apart: Si–C from 1.89 to 2.81 Å."}}], "search": {"charges_tried": [-4, -3, -2, -1, 0, 1, 2, 3, 4], "r2SCAN_relaxations_in_the_small_cell": 569, "r2SCAN_relaxations_in_the_main_cell": 67, "HSE06_relaxations": 28}, "host_crystal": {"lattice": "relaxed in r²SCAN", "primitive_cell_Å": ["3.0775 0.0000 0.0000", "-1.5388 2.6652 0.0000", "0.0000 0.0000 10.0765"], "atoms_Å": ["Si 0.0000 0.0000 10.0762", "Si 0.0000 0.0000 5.0380", "Si 0.0000 1.7768 2.5194", "Si 1.5388 0.8884 7.5577", "C 0.0000 0.0000 1.8885", "C 0.0000 0.0000 6.9268", "C 0.0000 1.7768 4.4143", "C 1.5388 0.8884 9.4526"], "static_permittivity_in_r2SCAN_xx_yy_zz": [9.7, 9.7, 10.4], "supercells": {"small": {"atoms": 96, "nearest_image_Å": 10.7}, "main": {"atoms": 160, "nearest_image_Å": 12.3, "matrix": [[0, 4, 0], [2, -1, -1], [-5, -2, 0]], "k_point": [0.188, 0.145, 0.25]}, "large": {"atoms": 320, "nearest_image_Å": 15.9}}}, "notes_on_the_results": {"notes_with_values_in_HSE06_unless_they_name_another_method": ["C_i(0) has another spin within 0.1 eV, so its spin is undecided."]}, "run_times": ["search of many r²SCAN relaxations, four at a time, in the small cell, 13 runs (96 to 97 atoms): 618 to 1,683 s each on 16 vCPUs (AMD EPYC).", "r²SCAN relaxation, in the main cell, 68 runs: 27 to 137 s each on 8 vCPUs (AMD EPYC, Intel Xeon).", "HSE06 band edges, in the primitive cell (8 atoms): 8 s on 32 vCPUs (AMD EPYC).", "r²SCAN band edges, in the primitive cell, 2 runs (8 atoms): 6 to 10 s each on 32 vCPUs (AMD EPYC).", "HSE06 relaxation, in the main cell, 29 runs: 5 to 13 s each on one H100.", "r²SCAN single point, in the main cell on 2×2×2 k-points, 30 runs: 35 to 95 s each on 16 vCPUs (AMD EPYC).", "r²SCAN single point, in the main cell, 14 runs: 21 to 55 s each on 8 vCPUs (AMD EPYC, Intel Xeon).", "r²SCAN relaxation, in the large cell: 31 s on 32 vCPUs (AMD EPYC).", "r²SCAN relaxation, in the large cell, 5 runs: 5 to 7 s each on one H100."]}